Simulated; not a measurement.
{"formula": "SrTiO3", "space_group": "I4/mcm", "property": "vacancy", "of": {"defect": "Sr vacancy", "charge": 0}, "method": {"name": "r²SCAN supercell, relaxed in a fixed cell", "program": "dft", "known_error": "In 25 pure metals the vacancy's energy was 0.3 eV from the measured one on average and up to 1.1 eV off, and five vacancies other than O's in compounds with a gap were 0.2 to 1.1 eV too low; no alloy or metallic compound was checked, and of magnetic compounds only two oxides, whose O vacancies were 0.3 and 0.9 eV too high."}, "notes": ["It is in a supercell of 80 atoms that repeats every 11.0 Å.", "In the compound the chemical potential of Sr is at most its element's, and wherever it is lower, the vacancy costs less by as much.", "Only the neutral defect was calculated, though in a crystal with a gap a charged one may cost less.", "The remaining notes are on the crystal's structure and ground state.", "The gap in r²SCAN is typically 20 to 30% too narrow, by our tests."], "caution": "Some of these results are doubtful; see the notes after them.", "structure": {"cell": {"a": 5.518, "c": 7.827}, "sites": [["Sr", "4b", 0, 0.5, 0.25], ["Ti", "4c", 0, 0, 0], ["O", "4a", 0, 0, 0.25], ["O", "8h", 0.2333, 0.7333, 0]], "relaxed_in": "r²SCAN", "starting_structure": "a calculated one from the Materials Project"}, "values": {"formation_energy_with_its_atom_put_in_its_element_eV": 9.41, "the_same_with_no_atom_moved_eV": 10.43, "element_as": "fcc Sr (space group Fm-3m, ferromagnetic in r²SCAN, unlike the real metal; the moments lower that metal by about 8 meV per Sr atom)", "change_of_net_moment_muB": 0.0}, "ground_state": {"method": "r²SCAN", "program": "dft", "energy_above_hull_meV_per_atom": 0, "magnetic_order": "none"}, "notes_on_the_results": {"notes": ["Relaxing moves the nearest atoms: 12 O by between 0.01 Å inwards and 0.16 Å outwards.", "The crystal's gap in r²SCAN is 2.31 eV, and the vacancy leaves 2.0 holes in the valence band or near it. Electrons or holes crowd the band of so small a cell, and an estimate of that, 0.08 eV, has been taken off the energy.", "Many real oxides, nitrides and halides trap a hole on one or two anions beside a cation's vacancy, and a functional without exact exchange tends to spread it. So such a vacancy's empty levels may lie much deeper in the gap, and nothing here shows that it is a shallow acceptor.", "A learned potential (PET-OMat) gave DFT its first guess. It also pushed the atoms around this vacancy to look for other minima, and the lowest that it reached in that way led DFT to the same energy as another starting structure. Four further starting structures for DFT had a new bond between two of the vacancy's anions. Those gave no clearly lower form. Also relaxed: the same site from a starting structure with bonded anions, 0.40 eV higher (its largest move is O's 1.28 Å and its shortest new contact is O–O at 1.47 Å); the same site from a starting structure with bonded anions, 1.44 eV higher (its largest move is O's 1.08 Å, its shortest new contact is O–O at 1.50 Å and its highest filled level lies about 0.5 eV above the valence band)."]}, "run_times": {"this_property": ["The learned potential PET-OMat, relaxations of a supercell with a vacancy (79 atoms, 1 defect position): 60 s on 16 vCPUs (AMD EPYC).", "r²SCAN relaxation in a fixed cell, 7 runs (2×2×2 k-mesh): from 17 s (79 atoms, 6 steps) to 1.8 min (79 atoms, 12 steps) on 16 vCPUs (Intel Xeon), summing to 6.4 min.", "r²SCAN single point, 13 runs (79 atoms): from 13 s (16 k-points) to 63 s (2×2×2 k-mesh, spin-polarised) on 16 vCPUs, summing to 8.8 min.", "r²SCAN single point, 3 runs: from 4 s (10 atoms, 4×4×4 k-mesh) to 25 s (79 atoms, 2×2×2 k-mesh) on 4 vCPUs (Intel Xeon), summing to 34 s.", "Together these used 4.4 vCPU-hours.", "Its runs, timed or not, include those on the perfect crystal, but not any shared ones behind its element's energy."]}}